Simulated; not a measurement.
{"material": "amorphous SiO₂/largely crystalline HfO₂ with an oxide layer of 50% Ge and 50% Y", "family": "dipole layers between amorphous silica and largely crystalline hafnia", "design": {"dopant": "Y", "codopant": "Ge", "share": 50}, "added_cations_1e14_per_cm2": {"Ge": 3.63, "Y": 3.63}, "method": "Learned potentials made this structure. NEP89 quenched the two films, and PET-MAD relaxed them, and then, with every mass set to 25 u, melted the middle of the stack at 5000 K, held it at 3200 K for 4.5 ps, cooled it to 1400 K in 9 ps and then to 100 K, and relaxed it. r²SCAN at 500 eV (PAW, Γ point, dipole correction) then relaxed it for up to 12 steps, towards 0.12 eV/Å. Atoms tagged 0 stayed where the potentials put them, and those tagged 2 moved as one body. The undoped stacks' and crystalline oxides' values were calculated beforehand in the DFT code, with the same PAW files. A threshold shift is the vacuum step of a blank, which is the same stack with a layer of HfO₂, less this stack's.", "check_against_measurements": "This method missed its check: for six elements, differences between mean shifts were 0.32 V off, where 0.25 was allowed and predicting no change gives 0.44. That supports a large change's direction, and not its size. The other quantities are unchecked. No measured shift was compared for Ge. Measured with Y alone, in other stacks: −0.14 V for 0.1 nm of its oxide, and −0.22 V for 0.7 nm (Zheng et al., IEEE Transactions on Electron Devices, 2022).", "limits": "There is no silicon channel, gate metal or fixed charge, and the layer was put at the interface by hand. The potentials have no explicit long-range electrostatics. PET-MAD's energies favour large dipoles more than r²SCAN's do, so it probably exaggerates differences between layers. The slab's free faces can set its gap. The melt's height is fixed by an assumed volume for each oxide, which the added thickness mostly repeats.", "note": "This is one small glass. Its step scatters from glass to glass by 0.6 to 1.2 V, depending on the layer, so only the mean of many is a prediction. A state's shares are as the DFT code divides it among the atoms, and another division would give other shares.", "zero_of_the_shifts": "The blank only adds HfO₂ to HfO₂, which should shift nothing, yet its vacuum step lies 0.26 ± 0.05 V from that of the stack with no layer, for an unknown cause. So the zero of these shifts is unsure by about that much, and those from the blank were mostly more negative than the measured ones. This layer's mean shift is negative from the blank and positive from the stack with no layer, so the calculation doesn't show which way it moves a threshold.", "threshold_shift_of_all_cells_V": {"mean": -0.162, "standard_error": 0.073, "cells": 127, "mean_from_the_stack_with_no_layer": 0.098}, "r2SCAN": {"vacuum_step_hafnia_less_silica_eV": -0.509, "slab_gap_eV": 3.358, "highest_filled_state_shares": {"Si": 0.0, "O": 0.96, "Hf": 0.04, "Ge": 0.0, "Y": 0.0}, "lowest_empty_state_shares": {"Si": 0.07, "O": 0.56, "Hf": 0.01, "Ge": 0.34, "Y": 0.02}, "threshold_shift_V": -1.343, "largest_force_left_eV_per_angstrom": 0.663, "dopants": {"Ge": {"effective_coordination_number": 3.94, "oxygen_bond_angstrom": 1.76, "share_of_its_oxygens_on_Si": 0.47, "share_of_its_oxygens_on_Hf": 0.27}, "Y": {"effective_coordination_number": 4.9, "oxygen_bond_angstrom": 2.253, "share_of_its_oxygens_on_Si": 0.5, "share_of_its_oxygens_on_Hf": 0.5}}, "Si_O_Si_bridges": 40, "oxygens_on_one_Si": 16, "O_O_bonds": 0}, "structure_from_the_learned_potentials": {"cell_angstrom": [10.5, 10.5, 29.0], "elements": "Si Si Si O O O O O Si O O O O O O O O O Si O Si O O O Si O O O O O Si O Si O O Si Si O Si Si Si O O O Si O O O Si O O Si O Si Si O O O O O O O O Si O O O Si Si O Si Si Hf O O Hf Hf O Hf O O O O O O Hf O Hf O Hf Hf O O Hf Hf O O O O Hf O O Hf O O O O Hf Hf Hf O Hf O O O O O Hf O O O O O Hf O Hf Hf O Hf O O O Hf O Hf O O O O O Hf O O O Ge Y O Ge O O O O O Ge O Ge Y O O O O O Y Y O O", "tags": "1010001100100101101101001010101101011000111101100110110100011001010110001221222122211212222212121222111211211122111121211121212211112222212111211111111111111111111111", "positions_angstrom": [[4.379, 8.144, 11.393], [5.356, 6.507, 5.831], [5.624, 1.436, 9.167], [4.18, 5.397, 5.67], [1.628, 4.806, 5.598], [1.114, 8.47, 7.765], [3.357, 3.849, 11.975], [2.055, 3.657, 16.075], [8.049, 5.33, 6.043], [6.78, 2.412, 8.496], [4.837, 2.158, 10.395], [6.089, 2.103, 5.979], [2.906, 4.525, 7.894], [3.028, 1.4, 12.255], [0.042, 10.028, 5.966], [7.418, 5.161, 12.524], [4.221, 6.622, 12.036], [6.75, 5.894, 5.237], [3.18, 5.546, 9.045], [7.934, 0.046, 12.179], [1.043, 8.726, 6.173], [5.118, 8.052, 9.922], [2.514, 9.02, 5.613], [9.442, 9.755, 8.299], [0.725, 1.968, 9.402], [4.476, 9.098, 7.517], [2.969, 8.9, 11.53], [7.927, 3.803, 6.551], [0.826, 9.704, 12.981], [8.487, 1.21, 6.748], [9.557, 4.112, 10.53], [2.306, 2.265, 9.799], [0.017, 8.71, 8.923], [10.343, 4.899, 11.707], [3.513, 2.834, 5.957], [3.361, 2.356, 11.033], [5.895, 2.617, 14.472], [0.571, 7.324, 5.512], [4.574, 1.642, 6.33], [4.758, 7.742, 8.351], [7.65, 3.551, 12.588], [0.066, 1.111, 10.557], [6.311, 0.052, 9.805], [4.304, 2.71, 14.381], [0.358, 5.767, 5.951], [0.053, 3.44, 9.486], [0.704, 9.091, 10.332], [5.62, 6.753, 7.413], [9.351, 6.058, 8.477], [2.264, 5.588, 10.396], [8.716, 5.11, 9.604], [4.083, 9.208, 5.936], [4.534, 5.085, 9.902], [0.334, 5.984, 12.79], [9.804, 0.37, 7.17], [9.704, 7.383, 9.283], [4.896, 7.964, 5.212], [0.142, 5.61, 7.572], [4.504, 1.344, 7.935], [8.491, 3.102, 11.259], [1.165, 5.33, 14.028], [0.369, 1.413, 7.875], [4.37, 0.25, 5.512], [3.648, 5.296, 11.269], [9.456, 5.36, 5.216], [1.149, 7.206, 12.159], [3.315, 7.041, 8.517], [1.354, 8.757, 11.775], [7.04, 7.453, 15.677], [8.207, 6.273, 7.363], [3.06, 4.377, 6.271], [7.349, 2.369, 6.959], [8.084, 5.687, 19.641], [9.826, 5.186, 23.732], [6.329, 7.992, 23.788], [6.655, 0.318, 17.044], [1.08, 9.144, 23.356], [9.828, 10.436, 23.733], [8.077, 3.893, 23.361], [6.487, 3.855, 15.267], [1.078, 7.674, 21.966], [1.076, 5.149, 21.774], [2.827, 5.186, 23.728], [0.895, 5.975, 18.006], [9.575, 3.915, 16.009], [2.828, 1.31, 22.258], [9.889, 0.897, 15.146], [8.08, 9.143, 23.361], [6.325, 2.743, 23.788], [6.327, 1.307, 22.263], [1.077, 3.894, 23.356], [8.075, 2.422, 21.974], [6.22, 6.197, 20.246], [2.829, 6.56, 22.258], [7.953, 1.994, 19.275], [4.586, 10.399, 21.775], [8.487, 0.151, 17.933], [2.829, 7.996, 23.783], [4.583, 5.15, 21.776], [4.578, 3.893, 23.358], [3.266, 4.113, 18.996], [2.827, 9.387, 19.37], [0.999, 0.434, 19.531], [8.078, 7.673, 21.972], [4.236, 1.575, 17.847], [8.62, 3.953, 18.739], [8.077, 5.146, 21.778], [2.506, 2.61, 17.73], [9.157, 8.776, 17.723], [2.367, 3.122, 14.208], [4.58, 7.674, 21.97], [9.826, 1.307, 22.261], [1.435, 0.742, 17.582], [9.738, 1.287, 20.104], [0.227, 9.054, 19.046], [2.575, 6.443, 20.107], [8.077, 10.397, 21.778], [5.115, 4.513, 19.726], [6.327, 5.184, 23.735], [6.373, 3.045, 20.104], [6.25, 2.778, 12.854], [8.486, 2.78, 13.761], [1.076, 10.399, 21.774], [7.561, 4.25, 16.847], [9.831, 7.995, 23.784], [4.346, 0.232, 19.306], [4.581, 9.144, 23.359], [1.076, 2.422, 21.967], [1.191, 4.852, 19.655], [7.494, 8.925, 16.3], [6.372, 0.555, 19.251], [0.952, 3.024, 18.947], [6.329, 6.557, 22.262], [4.578, 2.424, 21.969], [9.827, 6.558, 22.26], [6.328, 10.434, 23.737], [2.829, 10.436, 23.727], [3.484, 9.235, 15.113], [2.826, 2.746, 23.782], [7.279, 2.259, 17.329], [1.843, 7.752, 18.818], [2.79, 1.324, 20.11], [9.828, 2.745, 23.785], [10.499, 8.23, 16.32], [9.834, 2.613, 14.881], [0.128, 5.957, 15.965], [2.367, 1.214, 14.847], [7.858, 6.861, 12.753], [0.511, 2.683, 13.539], [5.028, 9.576, 17.541], [7.568, 7.891, 11.341], [6.08, 1.075, 15.087], [2.886, 7.605, 17.159], [4.24, 8.399, 16.461], [6.245, 4.963, 18.113], [6.874, 9.606, 11.263], [1.165, 10.111, 15.541], [8.262, 7.331, 18.591], [5.485, 7.224, 16.112], [5.335, 9.243, 12.181], [8.066, 6.237, 16.101], [9.985, 6.036, 20.21], [9.869, 0.868, 12.477], [4.123, 0.366, 13.806], [6.978, 7.584, 14.054], [9.486, 6.671, 13.455]]}, "structure_after_r2SCAN": {"cell_angstrom": [10.5, 10.5, 29.0], "elements": "Si Si Si O O O O O Si O O O O O O O O O Si O Si O O O Si O O O O O Si O Si O O Si Si O Si Si Si O O O Si O O O Si O O Si O Si Si O O O O O O O O Si O O O Si Si O Si Si Hf O O Hf Hf O Hf O O O O O O Hf O Hf O Hf Hf O O Hf Hf O O O O Hf O O Hf O O O O Hf Hf Hf O Hf O O O O O Hf O O O O O Hf O Hf Hf O Hf O O O Hf O Hf O O O O O Hf O O O Ge Y O Ge O O O O O Ge O Ge Y O O O O O Y Y O O", "tags": "1010001100100101101101001010101101011000111101100110110100011001010110001221222122211212222212121222111211211122111121211121212211112222212111211111111111111111111111", "positions_angstrom": [[4.379, 8.124, 11.395], [5.356, 6.507, 5.831], [5.624, 1.431, 9.154], [4.18, 5.397, 5.67], [1.628, 4.806, 5.598], [1.114, 8.47, 7.765], [3.32, 3.822, 11.893], [2.045, 3.456, 16.015], [8.049, 5.33, 6.043], [6.78, 2.412, 8.496], [4.818, 2.143, 10.363], [6.089, 2.103, 5.979], [2.906, 4.525, 7.894], [2.861, 1.342, 12.046], [0.042, 10.028, 5.966], [7.393, 5.129, 12.386], [4.22, 6.6, 12.026], [6.75, 5.894, 5.237], [3.188, 5.546, 9.037], [7.941, 0.034, 12.109], [1.043, 8.726, 6.173], [5.096, 8.051, 9.917], [2.514, 9.02, 5.613], [9.442, 9.755, 8.299], [0.733, 1.995, 9.375], [4.476, 9.098, 7.517], [2.97, 8.88, 11.613], [7.927, 3.803, 6.551], [0.782, 9.648, 12.961], [8.487, 1.21, 6.748], [9.539, 4.108, 10.501], [2.316, 2.343, 9.654], [0.017, 8.71, 8.923], [10.31, 4.906, 11.672], [3.513, 2.834, 5.957], [3.317, 2.363, 10.93], [5.739, 2.602, 14.203], [0.571, 7.324, 5.512], [4.574, 1.642, 6.33], [4.758, 7.742, 8.351], [7.598, 3.518, 12.474], [0.126, 1.127, 10.547], [6.296, 0.038, 9.756], [4.152, 2.584, 14.093], [0.358, 5.767, 5.951], [0.036, 3.454, 9.451], [0.736, 9.089, 10.312], [5.62, 6.753, 7.413], [9.351, 6.058, 8.477], [2.265, 5.597, 10.376], [8.689, 5.11, 9.585], [4.083, 9.208, 5.936], [4.545, 5.094, 9.886], [0.237, 6.005, 12.762], [9.804, 0.37, 7.17], [9.71, 7.382, 9.281], [4.896, 7.964, 5.212], [0.142, 5.61, 7.572], [4.504, 1.344, 7.935], [8.502, 3.061, 11.197], [0.961, 5.384, 14.065], [0.369, 1.413, 7.875], [4.37, 0.25, 5.512], [3.644, 5.281, 11.247], [9.456, 5.36, 5.216], [1.121, 7.169, 12.115], [3.315, 7.041, 8.517], [1.338, 8.722, 11.768], [6.758, 7.422, 15.49], [8.207, 6.273, 7.363], [3.06, 4.377, 6.271], [7.349, 2.369, 6.959], [7.788, 5.622, 19.425], [9.547, 5.146, 23.493], [6.051, 7.953, 23.548], [6.089, 0.489, 16.8], [0.801, 9.104, 23.117], [9.549, 10.396, 23.494], [7.798, 3.853, 23.122], [6.229, 3.839, 15.058], [0.799, 7.634, 21.727], [0.798, 5.109, 21.535], [2.548, 5.146, 23.488], [0.665, 5.958, 17.765], [9.356, 3.934, 15.884], [2.549, 1.27, 22.018], [9.807, 0.903, 15.11], [7.801, 9.103, 23.121], [6.046, 2.703, 23.549], [6.048, 1.267, 22.024], [0.798, 3.854, 23.116], [7.797, 2.382, 21.735], [5.957, 6.379, 19.989], [2.55, 6.52, 22.018], [7.605, 2.038, 19.181], [4.307, 10.359, 21.536], [7.763, 0.172, 17.936], [2.55, 7.956, 23.544], [4.304, 5.11, 21.537], [4.299, 3.854, 23.119], [3.063, 4.08, 18.764], [2.52, 9.294, 19.374], [0.724, 0.476, 19.352], [7.8, 7.633, 21.732], [4.25, 1.324, 17.633], [8.41, 3.937, 18.481], [7.798, 5.106, 21.538], [2.465, 2.468, 17.677], [8.712, 8.907, 17.559], [2.212, 3.034, 14.145], [4.302, 7.634, 21.73], [9.547, 1.268, 22.021], [1.352, 0.655, 17.43], [9.445, 1.306, 19.863], [-0.123, 9.171, 18.826], [2.287, 6.398, 19.856], [7.798, 10.357, 21.539], [4.847, 4.736, 19.468], [6.048, 5.144, 23.496], [6.241, 3.499, 19.892], [6.158, 2.792, 12.62], [8.313, 2.723, 13.706], [0.797, 10.359, 21.534], [7.308, 4.239, 16.657], [9.552, 7.955, 23.544], [4.159, 0.034, 19.368], [4.303, 9.104, 23.119], [0.797, 2.383, 21.727], [0.922, 4.81, 19.392], [7.174, 8.902, 16.067], [5.968, 0.926, 19.802], [0.792, 2.909, 18.756], [6.05, 6.517, 22.022], [4.3, 2.384, 21.729], [9.548, 6.518, 22.02], [6.05, 10.394, 23.497], [2.55, 10.396, 23.487], [3.532, 9.378, 15.155], [2.547, 2.706, 23.542], [6.82, 2.314, 17.243], [1.442, 7.783, 18.681], [2.623, 1.299, 19.832], [9.549, 2.705, 23.546], [10.144, 8.332, 16.219], [9.684, 2.61, 14.817], [-0.316, 6.11, 15.821], [2.174, 1.113, 14.599], [7.743, 6.841, 12.637], [0.345, 2.738, 13.466], [4.921, 9.387, 17.698], [7.53, 7.893, 11.23], [5.943, 1.061, 14.819], [2.535, 7.82, 17.02], [4.073, 8.379, 16.479], [6.058, 5.121, 17.85], [6.872, 9.601, 11.204], [1.076, 10.03, 15.531], [8.14, 7.256, 18.318], [5.206, 7.156, 15.96], [5.337, 9.251, 12.125], [7.811, 6.208, 15.852], [9.724, 5.987, 19.96], [9.877, 0.83, 12.454], [3.946, 0.285, 13.573], [6.709, 7.492, 13.856], [9.371, 6.745, 13.346]]}, "run_times": ["melt and quench of 2 cells with the learned potential PET-MAD, 64 runs (166 atoms): 2,985 to 5,822 s each on 4 vCPUs (AMD EPYC, Intel Xeon).", "r²SCAN relaxation, 128 runs (166 atoms): 103 to 894 s each on 16 vCPUs (AMD EPYC, Intel Xeon).", "HSE06 single point, 4 runs (166 atoms): 470 to 863 s each on 16 vCPUs (AMD EPYC, Intel Xeon)."]}